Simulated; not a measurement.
{"formula": "Sr3Pd3Sn", "space_group": "Cmcm", "property": "optical response and colour of a metal", "method": {"name": "r²SCAN", "program": "dft", "known_error": "In our tests on 21 metals, its reflectance near 633 nm missed the measured one by 4 percentage points in the median, but by 19 to 28 in copper, TiN and AuAl₂, and in an earlier test by 38 in VN."}, "notes": ["The spectrum is that of independent particles, without local fields or spin–orbit coupling. The free electrons' damping isn't calculated, but taken as 0.1 eV. The transitions between bands are smeared by 0.1 eV, and their lifetimes, which would smooth peaks and dips, are left out.", "A reflectance is a flat surface's at normal incidence, and the colour is that of its mirror reflection in daylight. They and ε are means over polarisations. The film is free-standing and has that mean ε, and the sunlight is AM1.5G. The sphere is far smaller than the wavelength, and a value for a range is a mean over photon energy.", "The lowest plasmon is taken as the first energy at which ε₁ rises through zero with an ε₂ under 2, or under 5 if that zero is sharp. The strongest peak of energy loss can lie far higher. Over 8 eV ε₁ often grazes zero, so the plasmon can be many eV wide, and another zero could have counted. Its energy hasn't been tested against measurement."], "values": {"unscreened_plasma_energy_of_free_electrons_eV": 2.73, "least_unscreened_plasma_energy_over_polarisations_eV": 1.57, "polarisation_of_plasmon_and_onset": "along a", "lowest_plasmon_eV": 10.15, "interband_onset_eV": null, "reflectance_percent": {"450 nm": 45, "550 nm": 48, "633 nm": 54, "650 nm": 56}, "permittivity_at_633_nm": {"ε1": -4.2, "ε2": 10}, "interband_ε2": {"0.5 eV": 67, "0.75 eV": 47, "1 eV": 31, "1.25 eV": 20, "1.5 eV": 16, "2 eV": 10, "3 eV": 6.9, "5 eV": 3.7}, "plasmonic_quality_−ε1/ε2_at_633_nm": 0.41, "colour_CIELAB": {"L*": 75, "a*": 3, "b*": 3, "C*": 5}, "sunlight_absorbed_by_an_opaque_piece_percent": 43, "daylight_through_a_10_nm_film_percent": 41, "width_of_hyperbolic_range_eV": 0.0, "absorption_of_a_small_sphere_in_water_um2_per_um3": {"400 to 700 nm": 29, "700 to 1350 nm": 6.7}, "mean_interband_ε2_from_800_to_2500_nm": 34}, "structure": {"cell": {"a": 4.456, "b": 11.31, "c": 14.643}, "sites": [["Sr", "4c", 0, 0.0054, 0.25], ["Sr", "8f", 0, 0.2862, 0.1035], ["Pd", "4c", 0, 0.7039, 0.25], ["Pd", "8f", 0, 0.4258, 0.5909], ["Sn", "4a", 0, 0, 0]], "relaxed_in": "r²SCAN", "starting_structure": "a calculated one from the Alexandria database"}, "ground_state": {"method": "r²SCAN", "program": "dft", "energy_above_hull_meV_per_atom": 47, "magnetic_order": "none"}, "notes_on_the_results": {"notes": ["The free electrons' plasma energy is 2.73 eV (3.5 along a, 1.6 along b and 2.8 along c). The plasmon is given for light polarised along a, where the crystal conducts best. That polarisation's ε₁ first rises through zero at 7.18 eV, but with an ε₂ of 2.0 that is too damped to count as a plasmon. With such a loss a zero counts only if its width is under a fifth of its energy, and this one's width is 2.34 eV. The lowest zero that is sharp, or has little loss, is the plasmon at 10.15 eV.", "For light polarised along a, the ε₂ of the transitions between bands is already over 1 at 0.3 eV, the lowest energy that is looked at, so no onset is given. A clear window, in which it stays under 1 just above the plasmon, is looked for only where the plasmon lies under 5 eV.", "The absorption of a small sphere of it in water has no strong, clear peak between 0.5 and 5 eV, but rises to 99 μm² per μm³ by 5 eV. The sphere's plasmon needs ε₁ near −3.5 and a small ε₂.", "From 0.3 eV, the lowest energy that is looked at, to 1.65 eV, ε₁ is negative for one polarisation and positive for another, and that is the widest of several such stretches. But to count as hyperbolic it has to be larger in size than ε₂ in both, and no such range is 0.05 eV wide. Within that stretch it comes nearest at 0.56 eV, where ε is −47 + 89i along a, 15 + 36i along b and −0.74 + 72i along c."]}, "run_times": {"this_property": ["r²SCAN single point with independent-particle optics (14 atoms, 160 k-points, 40-point k-mesh for the optics, 262 bands, k·p interpolation between the k-points): 2.5 min on 4 vCPUs (AMD EPYC)."]}}